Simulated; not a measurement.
{"formula": "CoPt2Zn8", "space_group": "Immm", "property": "orbital make-up of the electronic states", "method": {"name": "r²SCAN, with Löwdin's projections of the states", "program": "our DFT code", "known_error": "In our tests on 61 crystals, our DFT code and VASP agreed within 0.05 eV on a centre and 1 point on a share nine times in ten, but another choice of orbitals often changes a share by 10 to 60% of itself, and typically moves a centre by 0.1 eV, or by 0.3 for an early metal's d and 0.7 for a metal's p."}, "notes": ["Our DFT code projects the states on free atoms' orbitals, made orthogonal by Löwdin's method, and our own script averages over energy, so counts and shares are approximate.", "A shell's centre is the mean energy of the middle 80% of its filled states, over all its element's atoms, and its marks are the means around their 10% and 90% points. Its count includes its share of the bonds, so a formally empty shell has one too.", "In our tests against measurement (in arXiv:1505.05245 and arXiv:2007.11150), r²SCAN put the d states of Zn and Cd 1.6 to 3.2 eV too high.", "Energies are from the Fermi level, and states are counted down to −12 eV, or −17 for Zn 3d. A shell may have gaps between its marks, so its centre is a mean and needn't be a level. Weight in a distant band can pull a mark far out, and the centre too.", "Densities of states are of both spins, and are converged to about 5%, except beside narrow peaks and in dips. Those at the Fermi level are averaged over about 0.1 eV, so beside a steep edge they take in its tail.", "These states are calculated without spin–orbit coupling, which would split Pt 5d.", "The remaining notes are on the crystal's structure and ground state.", "r²SCAN puts the magnetic metals Cr, Fe and Co too low in energy beside many of their compounds, so one that has been made can seem unstable, most of all where that element is among its competing phases.", "r²SCAN can give a metal moments that are too large, or that the real one lacks, and can choose the wrong order."], "caution": "Some of these results are doubtful; see the notes after them.", "values": {"filled_shells": {"Co 3d": {"electrons_per_atom": 8.1, "centre_eV": -2.11, "lower_mark_eV": -3.7, "upper_mark_eV": -0.8}, "Pt 5d": {"electrons_per_atom": 9.4, "centre_eV": -3.65, "lower_mark_eV": -6.2, "upper_mark_eV": -2.1}, "Zn 3d": {"electrons_per_atom": 10.0, "centre_eV": -7.61, "lower_mark_eV": -8.2, "upper_mark_eV": -6.9}}, "states_at_the_fermi_level_per_eV_per_atom": 0.3, "mean_states_per_eV_per_atom_in_ranges_from_the_fermi_level": {"−1.5 to 0 eV": 0.4, "−0.3 to 0 eV": 0.29, "0 to 0.3 eV": 0.28, "0 to 1.5 eV": 0.27}, "shares_at_the_fermi_level_percent": {"Co 3d": 26, "Pt 5d": 10, "Zn 3d": 2, "the rest": 62}, "states_at_the_fermi_level_per_eV_per_atom_of_its_element": {"Co 3d": 0.86, "Pt 5d": 0.16, "Zn 3d": 0.007}}, "structure": {"cell": {"a": 4.144, "b": 6.806, "c": 10.967}, "sites": [["Co", "2a", 0, 0, 0], ["Pt", "4i", 0, 0, 0.288], ["Zn", "4h", 0, 0.19, 0.5], ["Zn", "4j", 0.5, 0, 0.1386], ["Zn", "8l", 0, 0.295, 0.1403]], "relaxed_in": "r²SCAN", "starting_structure": "a calculated one from the Alexandria database"}, "ground_state": {"method": "r²SCAN", "program": "our DFT code", "energy_above_hull_meV_per_atom": 42, "magnetic_order": "antiferromagnetic"}, "notes_on_the_results": {"notes": ["Within 1.5 eV of the Fermi level the density of states, per eV and atom and averaged over about 0.1 eV, is highest (0.54) at the lower end of that range. Within 1.5 eV of the Fermi level it is lowest (0.23) at +1.25 eV.", "The rest of the states lies in shells that aren't named, such as most elements' outer s, or in no orbital, as between the atoms. At the Fermi level it is so large that the named shells are a poor description. Most metals' empty p shells aren't projected on, so their neighbours' counts and shares take in part of that weight."]}, "run_times": {"this_property": ["Our DFT code, r²SCAN single point with density of states (22 atoms, 180 k-points, 1,210-point k-mesh for the density of states, spin-polarised): 3.8 min on 16 vCPUs (AMD EPYC)."]}}